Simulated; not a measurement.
{"series": "A free film of polar orthorhombic (Pca2₁) HfO2 with (001) faces, 6 layers of cations thick, at its crystal's own lattice, with n × (HCl taken up) on each face of the cell", "what_changes": "the number n", "about": "These values are gathered from the members' own records, and the series may have further members that aren't given here. A pair of members is compared in the methods that have both. The methods disagree on it if two put it in opposite orders, each by more than any stated margin, and it's otherwise too close to tell if one is within that margin. Signs are counted likewise. A percentage is null where the mean size is within the margin. Agreement between methods doesn't show that they're right.", "quantities": [{"quantity": "the film's energy over the compound's usual crystal, against free HCl at 0 K, in meV per cation", "methods_and_checks": ["Single points, in VASP unless another code is named, on r²SCAN+rVV10 structures that the learned potential PET-MAD searched, at 0 K with static nuclei. One-shot HSE06 is HSE06's energy and levels on r²SCAN+rVV10's orbitals, without self-consistency. It hasn't been checked against measurements. A search with twice the effort, from another seed, found a lower form, by over 0.02 J/m², in 3 of 34 films with an ending or moved ions that keep their phase. The largest gain was 0.09 J/m², or 8% of their mean surface energy. The records give the forms so found, but a film with no such start may have missed as much."], "members": [{"member": "n = 1", "note": "It has left its phase, as it was cut, and its middle fits the monoclinic (P2₁/c) crystal.", "r²SCAN+rVV10": 190.2, "r²SCAN": 159.6, "PBEsol": 141.3, "LDA": 138.0, "one-shot HSE06": 145.8, "HSE06": 145.0}, {"member": "n = 2", "note": "It has left its phase, as it was cut, and its middle fits the polar orthorhombic (Pca2₁) crystal.", "r²SCAN+rVV10": 7.8, "r²SCAN": 32.9, "PBEsol": 15.4, "LDA": -73.2, "one-shot HSE06": 64.8, "HSE06": 64.0}], "agreement": {"margin": 3.0, "all methods": {"on_each_member's_sign": {"agree": 1, "disagree": 1}, "on_each_pair's_order": {"agree": 1, "disagree": 0}}, "r²SCAN against r²SCAN+rVV10": {"on_each_member's_sign": {"agree": 2, "disagree": 0}, "on_each_pair's_order": {"agree": 1, "disagree": 0}, "mean_difference": -2.75, "mean_absolute_difference_as_percent_of_the_mean_size": 28.1, "mean_absolute_difference_in_changes_between_members_as_percent_of_their_mean_size": 30.5}, "PBEsol against r²SCAN+rVV10": {"on_each_member's_sign": {"agree": 2, "disagree": 0}, "on_each_pair's_order": {"agree": 1, "disagree": 0}, "mean_difference": -20.6, "mean_absolute_difference_as_percent_of_the_mean_size": 28.5, "mean_absolute_difference_in_changes_between_members_as_percent_of_their_mean_size": 31.0}, "LDA against r²SCAN+rVV10": {"on_each_member's_sign": {"agree": 1, "disagree": 1}, "on_each_pair's_order": {"agree": 1, "disagree": 0}, "mean_difference": -66.6, "mean_absolute_difference_as_percent_of_the_mean_size": 67.3, "mean_absolute_difference_in_changes_between_members_as_percent_of_their_mean_size": 15.8}, "one-shot HSE06 against r²SCAN+rVV10": {"on_each_member's_sign": {"agree": 2, "disagree": 0}, "on_each_pair's_order": {"agree": 1, "disagree": 0}, "mean_difference": 6.3, "mean_absolute_difference_as_percent_of_the_mean_size": 51.2, "mean_absolute_difference_in_changes_between_members_as_percent_of_their_mean_size": 55.6}, "HSE06 against r²SCAN+rVV10": {"on_each_member's_sign": {"agree": 2, "disagree": 0}, "on_each_pair's_order": {"agree": 1, "disagree": 0}, "mean_difference": 5.5, "mean_absolute_difference_as_percent_of_the_mean_size": 51.2, "mean_absolute_difference_in_changes_between_members_as_percent_of_their_mean_size": 55.6}}}, {"quantity": "the film's gap, in eV", "methods_and_checks": ["Single points, in VASP unless another code is named, on r²SCAN+rVV10 structures that the learned potential PET-MAD searched, at 0 K with static nuclei. One-shot HSE06 is HSE06's energy and levels on r²SCAN+rVV10's orbitals, without self-consistency. The crystals' ionisation energies in HSE06, one-shot or self-consistent, against 9 from photoemission on oxides and GaN: 7% off on average (our mark is 10%), and 3 are too large in size; the changes between them are 71% off (mark 50%), and 24 of 27 go the right way. This missed our marks. A search with twice the effort, from another seed, found a lower form, by over 0.02 J/m², in 3 of 34 films with an ending or moved ions that keep their phase. The largest gain was 0.09 J/m², or 8% of their mean surface energy. The records give the forms so found, but a film with no such start may have missed as much. With hydrogen on the faces, the levels depend on which of several nearly tied arrangements is lowest. In 33 of our first 94 watered films with several forms, those within 0.1 eV of each other differed by over 0.5 eV in the vacuum's step, and by up to 1.9 eV, or 30% of an ionisation energy. One-shot gaps are wider than self-consistent ones by 10% in TiO2, 32% in CeO2, and within 5% of them in our other compounds that had both."], "members": [{"member": "n = 1", "note": "It has left its phase, as it was cut, and its middle fits the monoclinic (P2₁/c) crystal.", "r²SCAN+rVV10": 4.22, "one-shot HSE06": 5.38, "HSE06": 5.24}, {"member": "n = 2", "note": "It has left its phase, as it was cut, and its middle fits the polar orthorhombic (Pca2₁) crystal.", "r²SCAN+rVV10": 4.25, "one-shot HSE06": 5.37, "HSE06": 5.21}], "agreement": {"margin": 0.05, "all methods": {"on_each_member's_sign": {"agree": 2, "disagree": 0}, "on_each_pair's_order": {"agree": 0, "disagree": 0, "too_close_to_tell": 1}}, "one-shot HSE06 against r²SCAN+rVV10": {"on_each_member's_sign": {"agree": 2, "disagree": 0}, "on_each_pair's_order": {"agree": 0, "disagree": 0, "too_close_to_tell": 1}, "mean_difference": 1.14, "mean_absolute_difference_as_percent_of_the_mean_size": 26.9, "mean_absolute_difference_in_changes_between_members_as_percent_of_their_mean_size": null}, "HSE06 against r²SCAN+rVV10": {"on_each_member's_sign": {"agree": 2, "disagree": 0}, "on_each_pair's_order": {"agree": 0, "disagree": 0, "too_close_to_tell": 1}, "mean_difference": 0.99, "mean_absolute_difference_as_percent_of_the_mean_size": 23.4, "mean_absolute_difference_in_changes_between_members_as_percent_of_their_mean_size": null}}}, {"quantity": "the vacuum's level beside the polarisation's negative face, over that beside its positive one, in eV", "methods_and_checks": ["Single points, in VASP unless another code is named, on r²SCAN+rVV10 structures that the learned potential PET-MAD searched, at 0 K with static nuclei. One-shot HSE06 is HSE06's energy and levels on r²SCAN+rVV10's orbitals, without self-consistency. It hasn't been checked against measurements. A search with twice the effort, from another seed, found a lower form, by over 0.02 J/m², in 3 of 34 films with an ending or moved ions that keep their phase. The largest gain was 0.09 J/m², or 8% of their mean surface energy. The records give the forms so found, but a film with no such start may have missed as much. With hydrogen on the faces, the levels depend on which of several nearly tied arrangements is lowest. In 33 of our first 94 watered films with several forms, those within 0.1 eV of each other differed by over 0.5 eV in the vacuum's step, and by up to 1.9 eV, or 30% of an ionisation energy."], "members": [{"member": "n = 1", "note": "It has left its phase, as it was cut, and its middle fits the monoclinic (P2₁/c) crystal.", "r²SCAN+rVV10": -0.57, "r²SCAN": -0.57, "PBEsol": -0.55, "LDA": -0.57}, {"member": "n = 2", "note": "It has left its phase, as it was cut, and its middle fits the polar orthorhombic (Pca2₁) crystal.", "r²SCAN+rVV10": 0.0, "r²SCAN": 0.0, "PBEsol": 0.0, "LDA": 0.0}], "agreement": {"margin": 0.05, "all methods": {"on_each_member's_sign": {"agree": 1, "disagree": 0, "too_close_to_tell": 1}, "on_each_pair's_order": {"agree": 1, "disagree": 0}}, "r²SCAN against r²SCAN+rVV10": {"on_each_member's_sign": {"agree": 1, "disagree": 0, "too_close_to_tell": 1}, "on_each_pair's_order": {"agree": 1, "disagree": 0}, "mean_difference": 0.0, "mean_absolute_difference_as_percent_of_the_mean_size": 0.0, "mean_absolute_difference_in_changes_between_members_as_percent_of_their_mean_size": 0.0}, "PBEsol against r²SCAN+rVV10": {"on_each_member's_sign": {"agree": 1, "disagree": 0, "too_close_to_tell": 1}, "on_each_pair's_order": {"agree": 1, "disagree": 0}, "mean_difference": 0.01, "mean_absolute_difference_as_percent_of_the_mean_size": 3.5, "mean_absolute_difference_in_changes_between_members_as_percent_of_their_mean_size": 3.5}, "LDA against r²SCAN+rVV10": {"on_each_member's_sign": {"agree": 1, "disagree": 0, "too_close_to_tell": 1}, "on_each_pair's_order": {"agree": 1, "disagree": 0}, "mean_difference": 0.0, "mean_absolute_difference_as_percent_of_the_mean_size": 0.0, "mean_absolute_difference_in_changes_between_members_as_percent_of_their_mean_size": 0.0}}}]}